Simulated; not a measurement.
{"formula": "Mg2Al2Se5", "space_group": "P-3m1", "property": "point defect", "of": {"defect": "interstitial Al"}, "method": {"name": "HSE06 supercell at one k-point, with the atoms held where r²SCAN+rVV10 left them after a search in PBEsol, and corrected for its size", "program": "VASP 6.6.1, with our DFT code for the band gap and the permittivities, and pydefect 0.10.1 for the correction"}, "notes": ["Charges from +3 to +1 were calculated, in a supercell of 63 atoms whose images lie 10.2 Å apart. There, at one mean-value k-point, away from Γ, VASP relaxed eight defect structures with PBEsol, and then, with r²SCAN+rVV10, the best at each charge that the defect held. A relaxation stops, often at its first step in the second functional, once it is predicted to gain under 4 meV more in the first or 8 meV in the second, and that gain is counted. One that runs out of steps may have up to 50 meV left. The size correction (after Kumagai and Oba) uses a static permittivity of 7.3 to 10.5 by axis.", "Only its likeliest places were calculated, so a lower one may have been missed. Only the nearest neighbours are listed, so longer bonds may be left out.", "The remaining notes are on the crystal's structure and ground state.", "The gap in r²SCAN+rVV10 is typically 20 to 30% too narrow, by our tests."], "caution": "Some of these results are doubtful; see the notes after them.", "values": {"host_band_gap_eV": 2.13, "stable_charges": null, "transition_levels": [{"charges": "+3/+1", "above_valence_band_eV": 1.07, "below_conduction_band_eV": 1.06}, {"charges": "+1/0", "above_valence_band_eV": null, "below_conduction_band_eV": null}]}, "structure": {"cell": {"a": 3.873, "c": 16.034}, "sites": [["Mg", "2d", "1/3", "2/3", 0.099], ["Al", "2d", "1/3", "2/3", 0.67], ["Se", "1a", 0, 0, 0], ["Se", "2d", "1/3", "2/3", 0.3956], ["Se", "2d", "1/3", "2/3", 0.8126]], "relaxed_in": "r²SCAN+rVV10", "starting_structure": "a calculated one from the Materials Project"}, "ground_state": {"method": "r²SCAN+rVV10", "program": "our DFT code", "energy_above_hull_meV_per_atom": 17, "magnetic_order": "none"}, "notes_on_the_results": {"notes": ["VASP then ran HSE06 on three of the defect's structures and on the perfect cell, with the atoms held. Those are the states that were stable in r²SCAN or might become so, and the hybrid hasn't tested any other charge. The valence-band top is the perfect cell's highest level, moved by r²SCAN's step from its k-point to the true top, and the gap of 2.1 eV is HSE06's by our DFT code.", "The study in r²SCAN has these doubts. No charge more negative than +1 was calculated. The defect may rearrange again to take more carriers, so which of those are stable isn't known. The hybrid ran only on its structures, so a level beside a charge of 0 isn't settled here either.", "As the Fermi level rises through the gap, the defect's charge seems to go from +3 to +1, then 0. (+3/+1) lies 1.07 eV above the valence-band top and 1.06 eV below the conduction-band bottom. It takes more than one electron at once (negative U), and there the charge +2 lies 0.26 eV higher. (+1/0) is shallow: no supercell had that charge, and a hydrogen-like model with a calculated band mass of 0.22 free-electron masses binds it by roughly 0.034 eV. No negative state was found to be stable in the gap.", "Counting from the valence-band top, the study from r²SCAN+rVV10's energies, in the same gap, has (+3/+1) at 1.03 eV; (+1/0) shallow, about 0.034 eV from the conduction-band bottom by a hydrogen-like model. Not all of that study's levels are settled.", "At a charge of +3, it has 4 Se at 2.32 to 2.38 Å. At a charge of +1, it has 3 Se at 2.36 Å and 3 Al at 2.68 to 2.73 Å.", "No run was made at a charge of 0, so a deeper state there isn't ruled out. No run was made at a negative charge, since the search stops where PBEsol shows no level of the defect's own for more electrons, so such a state isn't ruled out. No search was made for a distortion that traps its electron on the host's atoms, and one so light is taken to stay free."], "on_the_method": {"known_error": "This sort of defect wasn't checked systematically, but donors' levels deeper than 0.1 eV were 0.3 eV from measured ones on average, and anion vacancies' 0.5 eV."}}, "run_times": {"this_property": ["Our DFT code, r²SCAN single point, 2 runs (9 atoms): 9 s (72 k-points) and 9 s (225 k-points) on 4 vCPUs (AMD EPYC).", "Our DFT code, r²SCAN single point with band energies, 2 runs (9 atoms, 72 k-points): 9 s (bands at 3 k-points) and 12 s (bands at 55 k-points) on 4 vCPUs (AMD EPYC).", "Our DFT code, HSE06 single point with band energies (9 atoms, 72 k-points, bands at 1 k-point): 37 s on 16 vCPUs (AMD EPYC).", "Our DFT code, r²SCAN single point with band energies (9 atoms, 144 k-points, bands at 4 k-points): 7 s on 4 vCPUs (AMD EPYC).", "Our DFT code, r²SCAN DFPT Γ-point phonons, permittivity and Born charges with their ground state (9 atoms, 98 k-points, 300-point k-mesh for the density and further k-points of its own for the field's response): 44 s on 16 vCPUs (AMD EPYC).", "pydefect, finite-size charge corrections, 14 runs: 3 to 4 s each on 4 vCPUs (AMD EPYC), summing to 51 s.", "Its runs, timed or not, include those on the perfect crystal, and the semilocal search for the defect's structures."]}}